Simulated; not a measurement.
{"formula": "AgZn4Ga", "space_group": "C2/m", "property": "optical response and colour of a metal", "method": {"name": "r²SCAN", "program": "dft", "known_error": "In our tests on 21 metals, its reflectance near 633 nm missed the measured one by 4 percentage points in the median, but by 19 to 28 in copper, TiN and AuAl₂, and in an earlier test by 38 in VN."}, "notes": ["The spectrum is that of independent particles, without local fields or spin–orbit coupling. The free electrons' damping isn't calculated, but taken as 0.1 eV. The transitions between bands are smeared by 0.1 eV, and their lifetimes, which would smooth peaks and dips, are left out.", "A reflectance is a flat surface's at normal incidence, and the colour is that of its mirror reflection in daylight. They and ε are means over polarisations. The film is free-standing and has that mean ε, and the sunlight is AM1.5G. The sphere is far smaller than the wavelength, and a value for a range is a mean over photon energy.", "The lowest plasmon is taken as the first energy at which ε₁ rises through zero with an ε₂ under 2, or under 5 if that zero is sharp. The strongest peak of energy loss can lie far higher. Over 8 eV ε₁ often grazes zero, so the plasmon can be many eV wide, and another zero could have counted. Its energy hasn't been tested against measurement."], "values": {"unscreened_plasma_energy_of_free_electrons_eV": 8.12, "least_unscreened_plasma_energy_over_polarisations_eV": 7.89, "polarisation_of_plasmon_and_onset": "none, as they are those of the mean ε", "lowest_plasmon_eV": 12.05, "interband_onset_eV": null, "reflectance_percent": {"450 nm": 78, "550 nm": 78, "633 nm": 79, "650 nm": 79}, "permittivity_at_633_nm": {"ε1": -29, "ε2": 28}, "interband_ε2": {"0.5 eV": 60, "0.75 eV": 56, "1 eV": 44, "1.25 eV": 40, "1.5 eV": 42, "2 eV": 26, "3 eV": 10, "5 eV": 2.5}, "plasmonic_quality_−ε1/ε2_at_633_nm": 1.0, "colour_CIELAB": {"L*": 91, "a*": 0, "b*": 0, "C*": 1}, "sunlight_absorbed_by_an_opaque_piece_percent": 20, "daylight_through_a_10_nm_film_percent": 13, "width_of_hyperbolic_range_eV": 0.0, "absorption_of_a_small_sphere_in_water_um2_per_um3": {"400 to 700 nm": 8.1, "700 to 1350 nm": 2.3}, "mean_interband_ε2_from_800_to_2500_nm": 48}, "structure": {"cell": {"a": 5.383, "b": 7.962, "c": 4.577, "beta": 107.51}, "sites": [["Ag", "2a", 0, 0, 0], ["Zn", "4g", 0, 0.3349, 0], ["Zn", "4h", 0, 0.1696, 0.5], ["Ga", "2d", 0, 0.5, 0.5]], "relaxed_in": "r²SCAN", "starting_structure": "a calculated one from the Alexandria database"}, "ground_state": {"method": "r²SCAN", "program": "dft", "energy_above_hull_meV_per_atom": 72, "magnetic_order": "none"}, "notes_on_the_results": {"notes": ["The free electrons' plasma energy is 8.12 eV (8.5 at 36° from a, 8.0 along b and 7.9 at 18° from c). With the transitions between bands, the lowest plasmon lies at 12.05 eV, where the mean ε₁ rises through zero and ε₂, with the free electrons' part, is 0.92.", "The mean ε₂ of the transitions between bands is already over 1 at 0.3 eV, the lowest energy that is looked at, so no onset is given. A clear window, in which it stays under 1 just above the plasmon, is looked for only where the plasmon lies under 5 eV.", "The absorption of a small sphere of it in water has no strong, clear peak between 0.5 and 5 eV, but rises to 108 μm² per μm³ by 5 eV. The sphere's plasmon needs ε₁ near −3.5 and a small ε₂."]}, "run_times": {"this_property": ["r²SCAN single point with independent-particle optics (6 atoms, 640 k-points, 160-point k-mesh for the optics, 70 bands, k·p interpolation between the k-points): 77 s on 4 vCPUs (AMD EPYC)."]}}